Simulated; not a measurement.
{"formula": "Sm3(BO3)S3", "space_group": "P-1", "property": "dielectric response", "method": {"name": "r²SCAN perturbation theory, at 0 K", "program": "our DFT code", "known_error": "In our tests against measurements, in r²SCAN, electronic permittivities of main-group and closed-shell compounds were typically 4% too high (65 crystals), and static ones under 20 were 4% off (85, mostly measured at room temperature); in oxides with 4f in the core, three electronic ones were within 7% and four static ones under 30 were 1 to 22% off."}, "notes": ["The indices and the reflectance, at normal incidence, hold well below the gap and above the vibrations, and the polarisability is by Clausius and Mossotti's relation. A single permittivity is a mean over directions, and the single index and the reflectance follow from the mean electronic permittivity. The principal indices are listed lowest first, and the birefringence is their spread.", "Tensors have x along a and y in the plane of a and b, and a Born tensor is that of the atom at its site's listed position, with a row for each direction of the field. An element's sites are numbered in the structure's order.", "The listed frequencies are harmonic, at Γ and transverse, with each degenerate set given once. Stability away from Γ wasn't calculated.", "The remaining notes are on the crystal's structure and ground state.", "Sm is calculated as trivalent, with its 4f electrons held in the core, so their moment and levels are left out. Its PAW file is pslibrary's, regenerated with an added f projector that was set by agreement with VASP.", "Sm's empty 4f level may really lie below the conduction band, and narrow the gap.", "The gap in r²SCAN is typically 20 to 30% too narrow, by our tests."], "values": {"static_permittivity": 14.9, "electronic_permittivity": 5.41, "ionic_permittivity": 9.54, "refractive_index": 2.33, "principal_refractive_indices": [2.289, 2.332, 2.357], "birefringence": 0.069, "reflectance_below_the_gap": 0.159, "electronic_polarisability_Å3_per_formula_unit": 24.7, "static_permittivity_tensor": [[15.0, -0.3, -0.4], [-0.3, 16.0, 0.9], [-0.4, 0.9, 13.8]], "electronic_permittivity_tensor": [[5.45, 0.05, 0.05], [0.05, 5.53, -0.02], [0.05, -0.02, 5.25]], "born_charges_e": [{"site": "Sm1", "mean": 4.1, "tensor": [[4.12, 0.01, -0.08], [0, 3.93, 0.07], [-0.12, 0.02, 4.25]]}, {"site": "Sm2", "mean": 4.0, "tensor": [[4.09, -0.1, 0.19], [0.02, 4.27, 0.02], [0.22, 0.09, 3.65]]}, {"site": "Sm3", "mean": 3.82, "tensor": [[3.92, 0.1, 0.03], [0, 4.01, -0.13], [0.03, -0.25, 3.55]]}, {"site": "B", "mean": 2.35, "tensor": [[1.8, 0.61, 0.66], [0.74, 2.58, -0.9], [0.91, -0.6, 2.66]]}, {"site": "O1", "mean": -2.36, "tensor": [[-2.5, 0.22, -0.42], [0.22, -2.17, 0.81], [-0.53, 0.8, -2.41]]}, {"site": "O2", "mean": -2.34, "tensor": [[-1.83, -0.34, -0.02], [-0.48, -2.67, -0.02], [-0.04, 0.03, -2.53]]}, {"site": "O3", "mean": -2.25, "tensor": [[-1.86, -0.45, -0.32], [-0.51, -2.24, 0.15], [-0.5, -0.03, -2.65]]}, {"site": "S1", "mean": -2.42, "tensor": [[-2.86, -0.06, -0.09], [-0.09, -2.76, 0.1], [-0.04, -0.03, -1.65]]}, {"site": "S2", "mean": -2.4, "tensor": [[-1.87, -0.06, 0.06], [0.01, -2.28, -0.06], [0.12, -0.1, -3.04]]}, {"site": "S3", "mean": -2.5, "tensor": [[-3.01, 0.07, -0.02], [0.08, -2.68, -0.04], [-0.05, 0.06, -1.82]]}], "infrared_active_frequencies_cm-1": [67, 76, 85, 99, 121, 144, 166, 172, 193, 202, 204, 211, 222, 242, 249, 268, 278, 306, 319, 349, 365, 600, 608, 717, 930, 1229, 1299], "permittivity_that_each_adds": [0.07, 0.08, 0.28, 0.05, 0.6, 0.08, 0.51, 1.07, 1.43, 1.22, 0.92, 0.38, 1.74, 0.25, 0.08, 0.16, 0.03, 0.06, 0.03, 0.12, 0.07, 0.02, 0.02, 0.06, 0.0, 0.09, 0.11], "other_optical_frequencies_cm-1": [68, 73, 84, 87, 93, 111, 122, 134, 170, 177, 204, 211, 220, 236, 238, 244, 254, 261, 270, 274, 302, 321, 359, 394, 601, 617, 727, 931, 1236, 1294], "highest_polar_longitudinal_frequency_cm-1": 1339}, "structure": {"cell": {"a": 4.03, "b": 7.663, "c": 11.272, "alpha": 91.27, "beta": 91.21, "gamma": 90.53}, "sites": [["Sm", "2i", 0.2258, 0.2408, 0.0051], ["Sm", "2i", 0.2302, 0.6302, 0.677], ["Sm", "2i", 0.2636, 0.1397, 0.6481], ["B", "2i", 0.3912, 0.5587, 0.1483], ["O", "2i", 0.2657, 0.6261, 0.0451], ["O", "2i", 0.2787, 0.4017, 0.1892], ["O", "2i", 0.324, 0.365, 0.8027], ["S", "2i", 0.2372, 0.6261, 0.4172], ["S", "2i", 0.2524, 0.9402, 0.8606], ["S", "2i", 0.2535, 0.1159, 0.3949]], "relaxed_in": "r²SCAN", "starting_structure": "a calculated one from the Materials Project"}, "ground_state": {"method": "r²SCAN", "program": "our DFT code", "energy_above_hull_meV_per_atom": 0, "magnetic_order_without_4f_moments": "none"}, "notes_on_the_results": {"notes": ["Of the 9.54 that the ions add to the mean permittivity, 1.74 comes from the vibration at 222 cm⁻¹ (kinetic energy 40% S, 34% O and 22% Sm), 1.43 from that at 193 cm⁻¹ (62% S and 31% Sm) and 1.22 from that at 202 cm⁻¹ (70% S and 22% Sm). The lowest vibration that adds 0.1 or more is at 85 cm⁻¹ (97% Sm), and adds 0.28. The polar vibrations' mean frequency, weighted by what each adds and taken over inverse squares, is 177 cm⁻¹. That leaves out those under 76 cm⁻¹, which together add only 0.07.", "The lowest optical vibration's kinetic energy is 82% Sm and 11% S, and the highest one's 74% B and 25% O.", "The structure's symmetry forbids piezoelectricity."]}, "run_times": {"this_property": ["Our DFT code, r²SCAN DFPT Γ-point phonons, permittivity and Born charges with their ground state (20 atoms, 48 k-points, 240-point k-mesh for the field's response in a reduced basis): 20 min on 16 vCPUs (AMD EPYC)."]}}